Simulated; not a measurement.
{"formula": "BaCa(CO3)2", "space_group": "P321", "property": "point defect", "of": {"defect": "F on O's site", "site": ["O", "6g", 0.1791, 0.6539, 0.1807]}, "method": {"name": "HSE06 supercell at one k-point, with the atoms held where r²SCAN left them after a search in PBEsol, and corrected for its size", "program": "VASP 6.6.1, with our DFT code for the band gap and the permittivities, and pydefect 0.10.1 for the correction"}, "notes": ["Charges from +1 to −1 were calculated, in a supercell of 90 atoms whose images lie 10.6 Å apart. There, at one mean-value k-point, away from Γ, VASP relaxed twelve defect structures with PBEsol, and then, with r²SCAN, the best at each charge that the defect held. A relaxation stops, often at its first step in the second functional, once it is predicted to gain under 4 meV more in the first or 8 meV in the second, and that gain is counted. One that runs out of steps may have up to 50 meV left. The size correction (after Kumagai and Oba) uses a static permittivity of 7.0 to 7.9 by axis. Of three sites it is on the one that is lowest at a charge of +1, by 0.02 and 0.08 eV in PBEsol. Its other charges were started only there, and on another site its levels may differ.", "Only the nearest neighbours are listed, so longer bonds may be left out.", "The remaining notes are on the crystal's structure and ground state.", "The gap in r²SCAN is typically 20 to 30% too narrow, by our tests."], "caution": "Some of these results are doubtful; see the notes after them.", "values": {"host_band_gap_eV": 6.1, "stable_charges": [1, -1], "transition_levels": [{"charges": "+1/-1", "above_valence_band_eV": 3.19, "below_conduction_band_eV": 2.91}]}, "structure": {"cell": {"a": 8.69, "c": 6.125}, "sites": [["Ba", "3e", 0.3122, 0, 0], ["Ca", "3f", 0.6387, 0, 0.5], ["C", "2c", 0, 0, 0.2656], ["C", "2d", "1/3", "2/3", 0.1833], ["C", "2d", "1/3", "2/3", 0.6439], ["O", "6g", 0.0051, 0.8547, 0.2593], ["O", "6g", 0.1791, 0.6539, 0.1807], ["O", "6g", 0.1902, 0.5139, 0.6401]], "relaxed_in": "r²SCAN", "starting_structure": "a measured one from the Crystallography Open Database"}, "ground_state": {"method": "r²SCAN", "program": "our DFT code", "energy_above_hull_meV_per_atom": 0, "magnetic_order": "none"}, "notes_on_the_results": {"notes": ["VASP then ran HSE06 on three of the defect's structures and on the perfect cell, with the atoms held. Those are the states that were stable in r²SCAN or might become so, and the hybrid hasn't tested any other charge. The valence-band top is the perfect cell's highest level, moved by r²SCAN's step from its k-point to the true top, and the gap of 6.1 eV is HSE06's by our DFT code.", "As the Fermi level rises through the gap, the defect's charge goes from +1 to −1. (+1/−1) lies 3.19 eV above the valence-band top and 2.91 eV below the conduction-band bottom. It takes more than one electron at once (negative U), and there the charge 0 lies 0.39 eV higher.", "Counting from the valence-band top, the study from r²SCAN's energies, in the same gap, has (+1/−1) at 3.07 eV.", "At a charge of +1, it has 1 C at 1.47 Å, where O had 1 C at 1.29 Å. At a charge of −1, it has 1 Ca at 2.28 Å, 1 C at 2.48 Å, 2 Ba at 2.57 to 2.68 Å and 1 O at 2.64 Å, where O had 1 C at 1.29 Å, 1 Ca at 2.46 Å and 1 Ba at 2.85 Å, and lies 0.6 Å off the site, and 2 C atoms have moved 0.6 to 0.8 Å off their sites.", "HSE06 often makes so wide a gap too narrow, by a few tenths of an eV or, in the widest, by over 2 eV, so levels may lie further from one edge or both than is given, and one just inside the true gap may be missed.", "Another form of this crystal is 3 meV per atom lower, so this one may be unstable to a distortion that this supercell can't hold."], "on_the_method": {"known_error": "Twenty donors' levels were 0.13 eV from measured ones on average, but the eight deeper than 0.1 eV were 0.3 off and the worst 1.2."}}, "run_times": {"this_property": ["Our DFT code, r²SCAN single point (30 atoms, 36 k-points): 22 s on 4 vCPUs (AMD EPYC).", "Our DFT code, HSE06 single point (30 atoms, 18 k-points): 71 s on 16 vCPUs (AMD EPYC).", "Our DFT code, r²SCAN single point with band energies (30 atoms, 60 k-points, bands at 4 k-points): 23 s on 4 vCPUs (AMD EPYC).", "Our DFT code, r²SCAN DFPT Γ-point phonons, permittivity and Born charges with their ground state (30 atoms, 36 k-points, further k-points of its own for the field's response): 93 s on 16 vCPUs (AMD EPYC).", "pydefect, finite-size charge corrections, 13 runs: 2 to 3 s each on 4 vCPUs, summing to 28 s.", "Its runs, timed or not, include those on the perfect crystal, and the semilocal search for the defect's structures."]}}